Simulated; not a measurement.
{"formula": "Sr2CeThAs4", "space_group": "P2/m", "property": "spin–orbit splittings at the band edges", "method": {"name": "r²SCAN with spin–orbit coupling", "program": "dft", "known_error": "In our tests on 11 semiconductors with no atom heavier than tellurium, r²SCAN's split-off energies were typically 5% under the measured ones (in Carrier and Wei, arXiv:cond-mat/0403409), while its gaps are usually too narrow, and its spin splittings have had only one test against measurement (Sakano et al., arXiv:1205.3005)."}, "notes": ["The bands, and so the gap, were made self-consistent with spin–orbit coupling, with no atom moved.", "The crystal has an inversion, which with time reversal keeps every level twofold, so no band's spins are split.", "Coordinates of k are in the reciprocal axes of the conventional cell.", "The remaining notes are on the crystal's structure and ground state.", "r²SCAN leaves the 4f electron of trivalent Ce at the Fermi level, which can make an insulator a metal. A partly filled 4f shell has several states in r²SCAN, and a calculation can end in one that is up to 0.1 eV per atom above the lowest.", "With spin–orbit coupling a gap in r²SCAN+rVV10 is usually too narrow, so it needn't be nearer the real one than the gap without."], "caution": "The crystal's structure or ground state is in some doubt; see the notes after the results.", "values": {"r²SCAN_gap_without_the_coupling_eV": 0.65, "r²SCAN_gap_with_the_coupling_eV": 0.53, "valence_top_at": "Γ", "conduction_bottom_at": "zone-boundary point k = (0.5, 0, −0.5)", "valence_spin_splitting_meV": 0, "valence_spin_splitting_coefficient_α_eV_Å": 0, "conduction_spin_splitting_meV": 0, "conduction_spin_splitting_coefficient_α_eV_Å": 0}, "structure": {"cell": {"a": 7.491, "b": 4.327, "c": 7.547, "beta": 109.34}, "sites": [["Sr", "1a", 0, 0, 0], ["Sr", "1e", 0.5, 0.5, 0], ["Ce", "1f", 0, 0.5, 0.5], ["Th", "1g", 0.5, 0, 0.5], ["As", "2m", 0.2374, 0, 0.7226], ["As", "2n", 0.2548, 0.5, 0.2742]], "relaxed_in": "r²SCAN+rVV10", "starting_structure": "a calculated one from the Alexandria database"}, "ground_state": {"method": "r²SCAN+rVV10", "program": "dft", "energy_above_hull_meV_per_atom": 1, "magnetic_order": "none"}, "notes_on_the_results": {"notes": ["Without the coupling, the conduction edge at the zone-boundary point k = (0.5, 0, −0.5) has three levels within 158 meV. With it, the second pair of levels there lies 134 meV higher than the first, and the third 279 meV higher. The closest fit to one threefold level has a split-off energy of 179 meV, with the reverse of the coupling's sign in p orbitals. That doesn't count as a value, since they may be unrelated f levels of Ce or Th.", "Without the coupling, the valence edge isn't a threefold level that lies clear of the other bands, so it gets no split-off energy.", "The remaining notes are on the crystal's structure and ground state.", "At its size, the gap in r²SCAN+rVV10 is typically 20 to 40% too narrow, by our tests, and can be under half the real one.", "Its Ce comes out tetravalent, with no moment, which is doubtful in a compound without N, O, F or Cl: in our tests Ce was trivalent in all 30 such compounds that had a gap and a measured structure, though most of their formulas ask for that. So the real crystal, if it exists, may have moments on Ce, and then a narrower gap or none, whatever the method's usual error."]}, "run_times": {"this_property": ["r²SCAN single point, 2 runs (8 atoms): 11 s (48 k-points) and 18 s (168 k-points) on 4 vCPUs (Intel Xeon).", "r²SCAN single point with band energies (8 atoms, 96 k-points, bands at 144 k-points): 6 s on 16 vCPUs (AMD EPYC).", "r²SCAN single point with band energies (8 atoms, 96 k-points, bands at 20 k-points): 19 s on 4 vCPUs (Intel Xeon).", "r²SCAN+SOC single point with band energies (8 atoms, 60 k-points, with a search for the band edges over many further k-points): 10 s on 16 vCPUs (AMD EPYC).", "Together these used 7.5 vCPU-minutes."]}}